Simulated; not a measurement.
{"formula": "CsAlH5As3O12", "space_group": "Cc", "property": "band gap", "method": {"name": "HSE06, without phonons or spin–orbit coupling, but for the values that name the coupling", "program": "dft", "known_error": "In our tests on crystals other than halides to which it gave 4 to 6 eV, HSE06 missed 14 measured band gaps by 0.4 eV on average, nearly always too narrow, and 28 edges of absorption by as much, either way."}, "structure": {"cell": {"a": 4.633, "b": 14.842, "c": 15.076, "beta": 93.42}, "sites": [["Cs", "4a", -0.006, 0.019, -0.007], ["Al", "4a", 0.0327, 0.1392, 0.2525], ["H", "4a", 0.1899, 0.3546, 0.2969], ["H", "4a", 0.2024, 0.337, 0.0961], ["H", "4a", 0.1877, 0.0962, 0.6685], ["H", "4a", 0.3137, 0.2162, 0.5022], ["H", "4a", 0.3775, 0.1961, 0.949], ["As", "4a", 0.0119, 0.2806, 0.6315], ["As", "4a", 0.0259, 0.4932, 0.2434], ["As", "4a", 0.0648, 0.2938, 0.8801], ["O", "4a", 0.1199, 0.2961, 0.5285], ["O", "4a", 0.1748, 0.4167, 0.3188], ["O", "4a", 0.2137, 0.1899, 0.902], ["O", "4a", 0.2479, 0.1457, 0.1499], ["O", "4a", 0.2777, 0.2284, 0.3111], ["O", "4a", 0.2809, 0.0471, 0.3004], ["O", "4a", 0.2854, 0.2691, 0.7082], ["O", "4a", 0.2875, 0.4508, 0.6957], ["O", "4a", 0.3157, 0.3692, 0.8559], ["O", "4a", 0.375, 0.3298, 0.1358], ["O", "4a", 0.3651, 0.0648, 0.6543], ["O", "4a", 0.4518, 0.168, 0.4811]], "relaxed_in": "r²SCAN", "starting_structure": "a measured one from the Crystallography Open Database"}, "values": {"band_gap_eV": 5.76, "gap_type": "direct", "valence_top_at": "Γ", "conduction_bottom_at": "Γ", "least_direct_gap_eV": 5.76, "band_gap_with_spin_orbit_eV": 5.76}, "ground_state": {"method": "r²SCAN", "program": "dft", "energy_above_hull_meV_per_atom": 0, "band_gap_eV": 4.52, "magnetic_order": "none"}, "notes_on_the_results": {"notes": ["Spin–orbit coupling doesn't change the gap in r²SCAN on this structure, and so is taken not to change HSE06's."]}, "run_times": {"this_property": ["HSE06 single point with band energies (44 atoms, 12 k-points, bands at 4 k-points): 50 s on 16 vCPUs (AMD EPYC).", "r²SCAN+SOC single point with band energies (44 atoms, 24 k-points, with a search for the band edges over many further k-points): 3.1 min on 16 vCPUs (AMD EPYC).", "Together these used 63 vCPU-minutes.", "Of these, the runs added for a study of the band edges with spin–orbit coupling (methods run: r²SCAN+SOC) used 50 vCPU-minutes.", "A calculation may also rest on runs that weren't added for it."]}}